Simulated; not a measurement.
{"formula": "C14H10N2O2", "space_group": "P-1", "property": "relaxed structure and formation energy", "method": {"name": "r²SCAN+rVV10", "program": "dft", "known_error": "On molecular and organic crystals with hydrogen in our tests, none with a Hubbard U, it put 14 formation energies 0.1 eV per atom below their measured enthalpies, and made volumes 5% too small, on average. Its competing phases and elements may have used any of our builds. Put on one zero, their energies agreed within 0.13 meV per atom in nine of ten, but about one magnetic run in fifty ended in another state."}, "notes": ["The hull is built from a list of measured and predicted phases of these elements, in the same method. Most of those were relaxed by a learned potential and then loosely by DFT, which in a few left the potential's cell as it was.", "The formation energy leaves out zero-point energy, which matters with so much hydrogen.", "The cohesive energy is relative to free atoms, and not to free molecules.", "An organic compound can lie far above the hull and still keep, since its bonds change only over high barriers.", "The groups are judged by their atoms' distances, and leave out bonds to metals.", "A label such as C1 counts that element's sites, in the structure's order.", "The formation energy is relative to graphite, H₂ molecules, O₂ molecules and N₂ molecules.", "Our list of phases has no other structure of this formula, so none was compared.", "In a crystal of molecules, the gap in r²SCAN+rVV10 was typically 35 to 45% narrower than by G₀W₀ in our tests."], "values": {"formation_energy_eV_per_atom": -0.096, "energy_above_hull_meV_per_atom": 241, "cohesive_energy_eV_per_atom": 5.33, "band_gap_eV": 3.19, "gap_is_direct": false, "least_direct_gap_eV": 3.28, "density_g_per_cm3": 1.52, "volume_Å3_per_atom": 9.31, "magnetic_order": "none", "covalent_groups_of_non_metals_per_formula_unit": {"C14H10N2O2": 1}, "dimensions_of_bonding": 0, "is_polar": false, "nearest_neighbours_Å": {"C–H": 1.08, "C–O": 1.21, "C–N": 1.32, "C–C": 1.38}, "neighbours": {"C1 and C7": "3 C at 1.40 to 1.45 Å", "C2": "1 O at 1.37 Å and 2 C at 1.39 and 1.40 Å", "C3": "1 N at 1.34 Å and 2 C at 1.40 and 1.44 Å", "C4, C6, C9 and C11": "1 H at 1.08 to 1.09 Å and 2 C at 1.38 to 1.40 Å (C–C–C 119 to 120°)", "C5": "2 O at 1.21 and 1.38 Å and 1 C at 1.45 Å", "C8": "2 N at 1.33 and 1.35 Å and 1 C at 1.47 Å", "C10": "1 H at 1.08 Å and 3 C (1 at 1.47, 1 at 1.51 and 1 at 1.52 Å)", "C12 and C14": "2 H at 1.08 Å (116° apart) and 2 C at 1.48 to 1.52 Å (C–C–C 60 to 61°)", "C13": "1 H at 1.09 Å, 1 N at 1.32 Å and 1 C at 1.40 Å (N–C–C 122°)", "H1, H2, H3, H4, H5, H6, H7, H8, H9 and H10": "1 C at 1.08 to 1.09 Å", "O1": "2 C at 1.37 and 1.38 Å (123° apart)", "O2": "1 C at 1.21 Å", "N1 and N2": "2 C at 1.32 to 1.35 Å (117° apart)"}, "lowest_mixture_of_other_formulas": [{"formula": "NH3·H2O", "space_group": "Pbca", "share_of_atoms": 0.5, "formation_energy_eV_per_atom": -0.675}, {"formula": "C", "share_of_atoms": 0.5}], "energy_above_that_mixture_meV_per_atom": 241}, "structure": {"cell": {"a": 5.286, "b": 7.675, "c": 13.683, "alpha": 90.11, "beta": 83.82, "gamma": 71.06}, "sites": [["C", "2i", 0.0719, 0.2248, 0.2322], ["C", "2i", 0.0729, 0.3247, 0.147], ["C", "2i", 0.0695, 0.9077, 0.7632], ["C", "2i", 0.2024, 0.2606, 0.3098], ["C", "2i", 0.1822, 0.8315, 0.9333], ["C", "2i", 0.1951, 0.4602, 0.1388], ["C", "2i", 0.1899, 0.9361, 0.8453], ["C", "2i", 0.2302, 0.1129, 0.6795], ["C", "2i", 0.3241, 0.3949, 0.3026], ["C", "2i", 0.2666, 0.1981, 0.5856], ["C", "2i", 0.3193, 0.4957, 0.2173], ["C", "2i", 0.2946, 0.3879, 0.5856], ["C", "2i", 0.3225, 0.0671, 0.838], ["C", "2i", 0.4637, 0.7738, 0.4447], ["H", "2i", 0.2024, 0.1807, 0.3749], ["H", "2i", 0.1901, 0.5365, 0.0722], ["H", "2i", 0.1653, 0.1602, 0.5286], ["H", "2i", 0.2012, 0.4794, 0.53], ["H", "2i", 0.2754, 0.4508, 0.6579], ["H", "2i", 0.315, 0.821, 0.3935], ["H", "2i", 0.3872, 0.7993, 0.5219], ["H", "2i", 0.4215, 0.4235, 0.3634], ["H", "2i", 0.4127, 0.6028, 0.2123], ["H", "2i", 0.4149, 0.0982, 0.9001], ["O", "2i", 0.0488, 0.7047, 0.9322], ["O", "2i", 0.2838, 0.8443, 0.0069], ["N", "2i", 0.0901, 0.9963, 0.6802], ["N", "2i", 0.3432, 0.1556, 0.7561]], "relaxed_in": "r²SCAN+rVV10", "before_relaxation": {"source": "a measured one from the Crystallography Open Database", "space_group": "P-1", "cell": {"a": 5.227, "b": 8.031, "c": 13.945, "alpha": 88.54, "beta": 82.63, "gamma": 74.07}, "sites": [["C", "2i", 0.0497, 0.2327, 0.2306], ["C", "2i", 0.0636, 0.3253, 0.1457], ["C", "2i", 0.0942, 0.8975, 0.764], ["C", "2i", 0.174, 0.2722, 0.3063], ["C", "2i", 0.1857, 0.8319, 0.9334], ["C", "2i", 0.19, 0.4553, 0.1356], ["C", "2i", 0.2048, 0.9307, 0.8446], ["C", "2i", 0.2617, 0.0991, 0.6799], ["C", "2i", 0.3027, 0.3995, 0.2968], ["C", "2i", 0.3043, 0.1841, 0.5871], ["C", "2i", 0.3086, 0.4916, 0.212], ["C", "2i", 0.3157, 0.3682, 0.5858], ["C", "2i", 0.3368, 0.0584, 0.8367], ["C", "2i", 0.4362, 0.7697, 0.4404], ["H", "2i", 0.1692, 0.2113, 0.3638], ["H", "2i", 0.195, 0.5172, 0.0785], ["H", "2i", 0.2256, 0.1485, 0.5337], ["H", "2i", 0.2396, 0.4414, 0.5343], ["H", "2i", 0.2939, 0.4268, 0.6475], ["H", "2i", 0.3057, 0.7961, 0.3947], ["H", "2i", 0.3601, 0.7815, 0.5079], ["H", "2i", 0.3864, 0.4241, 0.3475], ["H", "2i", 0.394, 0.5795, 0.2064], ["H", "2i", 0.4073, 0.0852, 0.8903], ["O", "2i", 0.0521, 0.7076, 0.9337], ["O", "2i", 0.2785, 0.8482, 0.0058], ["N", "2i", 0.1235, 0.9824, 0.6808], ["N", "2i", 0.367, 0.1442, 0.7556]]}}, "measured": ["Measured at an unlisted temperature: a = 5.227 Å, b = 8.031 Å, c = 13.945 Å, α = 88.54°, β = 82.63° and γ = 74.07° (Xiang et al., RSC Advances, 2014; COD 7235568). The relaxed volume is 6.6% smaller. In the measured cell, the relaxed fractional coordinates put every atom but H within 0.21 Å of its measured place, and every H within 0.33 Å. A measured place of H is often rough, above all where it was found with X-rays, which hardly see H and put it too near the atom that it is bonded to."], "notes_on_the_results": {"notes": ["DFT reaches this structure both by itself and after a learned potential has taken the relaxation's first steps. No distortion of lower symmetry was looked for, except any that an order of spins or orbitals brings, so the crystal may be unstable against one.", "Its volume ends 7% smaller than in the measured structure from which it began. The calculation leaves out thermal and zero-point expansion.", "The strongest bonds, judged by their lengths, form separate C₁₄H₁₀O₂N₂ groups, and the shortest contact between those is H–H at 2.10 Å. Between atoms other than H it is C–O at 2.92 Å.", "No moments survive from a start with parallel spins.", "The band gap is indirect, from Γ to the zone-boundary point k = (0.5, 0, 0.5). The least direct gap lies at the zone-boundary point k = (0.5, 0, 0). Here k is in the reciprocal axes of the conventional cell."]}, "run_times": {"relaxation_and_ground_state": ["The learned potential PET-MAD, first guess at the structure, which DFT may not use (56 atoms): 59 s on 4 vCPUs (AMD EPYC).", "r²SCAN+rVV10 single point, 2 runs (56 atoms, 18 k-points, spin-polarised): 14 to 17 s each on 16 vCPUs (Intel Xeon).", "r²SCAN+rVV10 relaxation, 5 runs (56 atoms): from 10 s (24 k-points, 2 steps) to 42 s (16 k-points, 17 steps) on 16 vCPUs (Intel Xeon), summing to 2.6 min.", "r²SCAN+rVV10 single point with band energies, 2 runs (56 atoms, 24 k-points): 13 s (bands at 22 k-points) and 26 s (bands at 69 k-points) on 16 vCPUs (Intel Xeon).", "Together these used 64 vCPU-minutes."]}}